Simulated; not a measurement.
{"formula": "ZnFeGaO4", "space_group": "Imma", "property": "band gap and magnetic moments under pressure", "method": {"name": "r²SCAN+U (U = 2.5 eV on Fe), from cells of slightly less and more volume with the shape and atoms relaxed, at 0 K", "program": "dft", "known_error": "In our tests of r²SCAN on nine mostly stiff crystals without moments, the gap's dE/d ln V was on average 1.0 eV from the measured one and its dE/dP 7 meV per GPa, though a soft crystal's error per GPa can be many times that, and those tests say nothing of a magnet's slopes."}, "notes": ["The remaining notes are on the crystal's structure and ground state.", "In our tests on oxides, the gap in r²SCAN with a U missed measured ones by 0.5 eV on average, and was about as often too wide as too narrow.", "r²SCAN+U can choose the wrong magnetic order, or give one to a crystal that really has none."], "structure": {"cell": {"a": 5.922, "b": 5.934, "c": 8.411}, "sites": [["Zn", "4e", 0, 0.25, 0.6242], ["Fe", "4a", 0, 0, 0], ["Ga", "4c", 0.25, 0.25, 0.25], ["O", "8h", 0, 0.0244, 0.2414], ["O", "8i", 0.2315, 0.25, 0.0135]], "relaxed_in": "r²SCAN+U (U = 2.5 eV on Fe)", "starting_structure": "a calculated one from the Materials Project"}, "values": {"gap_slope_with_pressure_meV_per_GPa": -7.8, "gap_slope_with_log_volume_eV": 1.49, "least_direct_gap_slope_with_log_volume_eV": 1.47, "log_moment_slope_with_log_volume": 0.02, "hydrostatic_bulk_modulus_GPa": 190}, "ground_state": {"method": "r²SCAN+U", "program": "dft", "energy_above_hull_meV_per_atom": 7, "band_gap_eV": 2.05, "magnetic_order": "antiferromagnetic"}, "notes_on_the_results": {"notes": ["With 2% less and more volume (steps of 0.02 in ln V), and the shape and atoms relaxed, in the same magnetic order, the pressure changes by +3.98 and −3.64 GPa, which is a bulk modulus of 190 GPa. Each 1% of volume changes a by 0.34%, b by 0.34% and c by 0.32%.", "The r²SCAN+U gap changes by −32 meV when squeezed and by +28 meV when stretched, so dE/d ln V is 1.49 eV and dE/dP is −7.8 meV per GPa.", "The gap stays direct, so the least direct gap has nearly the same slope.", "The integral of the spin density's size, which is 0.71 μB per atom, changes by −0.05% when squeezed and by +0.05% when stretched, so d ln m/d ln V is 0.02."]}, "run_times": {"this_property": ["r²SCAN+U relaxation in a fixed cell, 6 runs (28 atoms, 150 k-points, spin-polarised): from 20 s (2 steps) to 40 s (4 steps) on 16 vCPUs (AMD EPYC), summing to 3.2 min.", "r²SCAN+U single point with band energies, 3 runs (28 atoms, 150 k-points, bands at 48 k-points, spin-polarised): 21 to 32 s each on 16 vCPUs (AMD EPYC), summing to 77 s.", "Together these used 72 vCPU-minutes."]}}